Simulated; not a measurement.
{"formula": "Ag3MnBr8", "space_group": "C2/m", "property": "magnetic ground state among collinear orders", "method": {"name": "r²SCAN+U+rVV10 (U = 1.7 eV on Mn)", "program": "dft", "known_error": "On oxides and halides with a U in our tests, it told rightly whether a magnet has a net moment or is an antiferromagnet in 158 of 184, missed measured ordered moments by 0.3 μB on average, and gave an order to 10 of 11 that really have none. Its competing phases and elements may have used any of our builds. Put on one zero, their energies agreed within 0.13 meV per atom in nine of ten, but about one magnetic run in fifty ended in another state."}, "notes": ["The moments are spins alone, and a site's is that within a sphere whose radius is about 0.4 of its atom's shortest bond.", "A label such as Ag1 counts that element's sites, in the structure's order."], "caution": "Some of these results are doubtful; see the notes after them.", "values": {"magnetic_order": "antiferromagnetic", "kind_of_order_is_decided_in_this_method": true, "net_moment_μB_per_formula_unit": 0.0, "site_moments_μB": {"Ag1": [0.18, -0.18], "Ag2": [0.21, -0.21], "Mn": [4.51, -4.51], "Br1": [0.18, -0.18], "Br2": [0.14, -0.14], "Br3": [0.08, -0.08]}, "list_of_orders": [{"order": "spins opposed in all of the Mn–Mn pairs at 7.10 Å and none at 7.88 Å", "energy_meV_per_magnetic_atom": -22}, {"order": "the ground state's order (spins opposed in all of the Mn–Mn pairs at 7.10 Å and all at 7.88 Å)", "energy_meV_per_magnetic_atom": -19.0}, {"order": "parallel spins", "energy_meV_per_magnetic_atom": 0}, {"order": "spins opposed in none of the Mn–Mn pairs at 7.10 Å and all at 7.88 Å", "energy_meV_per_magnetic_atom": 3.3}]}, "structure": {"cell": {"a": 13.799, "b": 7.502, "c": 7.145, "beta": 118.55}, "sites": [["Ag", "2a", 0, 0, 0], ["Ag", "4f", 0.25, 0.25, 0.5], ["Mn", "2b", 0, 0.5, 0], ["Br", "4i", 0.2587, 0, 0.2555], ["Br", "4i", 0.2671, 0, 0.7776], ["Br", "8j", 0.0055, 0.2451, 0.7511]], "relaxed_in": "r²SCAN+U+rVV10 (U = 1.7 eV on Mn)", "starting_structure": "a calculated one from the Alexandria database"}, "ground_state": {"method": "r²SCAN+U+rVV10", "program": "dft", "energy_above_hull_meV_per_atom": 18}, "notes_on_the_results": {"notes": ["By their coarse meshes of k-points, the list's energies can be several meV off.", "The crystal's relaxation moved far from the starting structure.", "Spins are opposed in all of the Mn–Mn pairs at 7.14 Å and in none at 7.50 Å. With its spins parallel, the net moment is 4.38 μB per formula unit, which counts the spin outside the spheres too.", "This is the lowest state found from 23 collinear starts. The list's distances and energies, per Mn, are from rougher runs with fewer k-points, on the structure relaxed from parallel spins. With the two compared states relaxed and with the full k-points, this state lies 26 meV per Mn below parallel spins. The order that is lowest in the list ends 2.7 meV per Mn above this one. The list leaves out further states, from −13.2 up.", "The electrons with a U may settle in several states, and this is the lowest that a search found in this cell.", "The crystal comes out as a metal with its U, which suits insulators: a U favours moments, and an order of charges or orbitals that would open a gap can be missed."]}}